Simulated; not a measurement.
{"formula": "Ba2PtF6", "space_group": "Cmce", "property": "relaxed structure and formation energy", "method": {"name": "r²SCAN", "program": "dft", "known_error": "On oxides and halides in our tests, it missed measured formation enthalpies by 0.07 eV per atom and volumes by 1% on average. Its competing phases and elements may have used any of our builds. Put on one zero, their energies agreed within 0.13 meV per atom in nine of ten, but about one magnetic run in fifty ended in another state."}, "notes": ["A learned potential took the relaxation's first steps, and DFT finished it. No distortion of lower symmetry was looked for, except any that an order of spins or orbitals brings, so the crystal may be unstable against one.", "The values with spin–orbit coupling rest on a further run, with no atom moved. All the others leave it out.", "The hull is built from a list of measured and predicted phases of these elements, in the same method. Most of those were relaxed by a learned potential and then loosely by DFT, which in a few left the potential's cell as it was.", "In our tests the cohesive energies of 22 transition metals missed by 0.4 eV per atom on average, and a compound carries its elements' errors in proportion.", "A label such as F1 counts that element's sites, in the structure's order.", "The formation energy is relative to bcc Ba, fcc Pt and F₂ molecules.", "Our list of phases has no other structure of this formula, so none was compared.", "In our tests on compounds of Rh, Ir, Pd, Pt or Au with oxygen or a halogen, the gap in r²SCAN was typically 30 to 50% narrower than HSE06's, which may itself be too wide.", "With spin–orbit coupling a gap in r²SCAN is usually too narrow, so it needn't be nearer the real one than the gap without."], "structure": {"cell": {"a": 16.943, "b": 6.256, "c": 6.25}, "sites": [["Ba", "8d", 0.3393, 0, 0], ["Pt", "4a", 0, 0, 0], ["F", "8e", 0.25, 0.2428, 0.25], ["F", "16g", 0.0852, 0.1538, 0.8458]], "relaxed_in": "r²SCAN", "before_relaxation": {"source": "a guess, made by putting other elements into another crystal's structure, and relaxing or resizing it with learned potentials", "space_group": "Cmce", "cell": {"a": 17.033, "b": 6.227, "c": 6.223}, "sites": [["Ba", "8d", 0.3398, 0, 0], ["Pt", "4a", 0, 0, 0], ["F", "8e", 0.25, 0.2446, 0.25], ["F", "16g", 0.0843, 0.1544, 0.8453]]}}, "values": {"formation_energy_eV_per_atom": -3.208, "energy_above_hull_meV_per_atom": 72, "cohesive_energy_eV_per_atom": 4.88, "band_gap_eV": 3.03, "gap_is_direct": true, "least_direct_gap_eV": 3.03, "density_g_per_cm3": 5.85, "volume_Å3_per_atom": 18.4, "magnetic_order": "none", "formation_energy_with_spin_orbit_eV_per_atom": -3.208, "band_gap_with_spin_orbit_eV": 2.74, "least_direct_gap_with_spin_orbit_eV": 2.74, "dimensions_of_bonding": 3, "is_polar": false, "nearest_neighbours_Å": {"Pt–F": 1.98, "Ba–F": 2.65}, "neighbours": {"Ba": "8 F (2 at 2.65, 4 at 2.69 and 2 at 2.71 Å)", "Pt": "4 F at 1.98 Å [PtF₄ square, angles 87 to 93°]", "F1": "4 Ba (2 at 2.65 and 2 at 2.71 Å)", "F2": "1 Pt at 1.98 Å and 2 Ba at 2.69 Å"}, "lowest_mixture_of_other_formulas": [{"formula": "BaF2", "space_group": "Fm-3m", "share_of_atoms": 0.5, "formation_energy_eV_per_atom": -4.183, "structure_is_from": "the Materials Project"}, {"formula": "BaPtF6", "space_group": "R-3", "share_of_atoms": 0.444, "formation_energy_eV_per_atom": -2.676, "structure_is_from": "OQMD"}, {"formula": "Pt", "share_of_atoms": 0.056}], "energy_above_that_mixture_meV_per_atom": 72}, "notes_on_the_results": {"notes": ["Through its 8 F, Ba shares edges with 8 Ba, and corners with 4 Pt. Through its 4 F, Pt shares corners with 8 Ba.", "The relaxed crystal is itself among the listed phases, one built by analogy with a form of Ba₂PdF₆.", "No moments survive from a start with parallel spins.", "The band gap is direct, at the zone-boundary point k = (0.5, 0.5, 0.5). Here k is in the reciprocal axes of the conventional cell."]}, "run_times": {"relaxation_and_ground_state": ["The learned potential PET-MAD, first guess at the structure, which DFT may not use (18 atoms): 15 s on 4 vCPUs (AMD EPYC).", "r²SCAN single point, 3 runs (18 atoms): from 10 s (24 k-points) to 20 s (120 k-points) on 4 vCPUs (AMD EPYC), summing to 49 s.", "r²SCAN relaxation (18 atoms, 36 k-points, 4 steps): 7 s on 16 vCPUs (AMD EPYC).", "r²SCAN single point with band energies, 2 runs (18 atoms, 36 k-points): 13 s (bands at 40 k-points) and 14 s (bands at 52 k-points) on 16 vCPUs (AMD EPYC).", "r²SCAN single point with band energies, 4 runs (18 atoms, 36 k-points): from 11 s (bands at 10 k-points) to 18 s (bands at 25 k-points) on 4 vCPUs (AMD EPYC), summing to 60 s.", "r²SCAN+SOC single point with band energies, 2 runs (18 atoms, 24 k-points): 11 s (bands at 12 k-points) and 21 s (with a search for the band edges over many further k-points) on 16 vCPUs (AMD EPYC).", "Together these used 26 vCPU-minutes."]}}